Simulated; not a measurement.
{"formula": "Mg2ZnSeS2", "space_group": "Cmc2_1", "property": "electronic permittivity and Born charges", "method": {"name": "HSE06 perturbation theory, with the ions held, on the structure from r²SCAN", "program": "dft", "known_error": "In our tests of HSE06 on 19 crystals without moments, the electronic permittivity was typically 2% from the measured one, and at worst 35% too low."}, "notes": ["Those differ slightly, which adds to the error of any difference between the runs, and can by itself fail a check.", "The indices and the reflectance, at normal incidence, hold well below the gap and above the vibrations, and the polarisability is by Clausius and Mossotti's relation. A single permittivity is a mean over directions, and the single index and the reflectance follow from the mean electronic permittivity. The principal indices are listed lowest first, and the birefringence is their spread.", "Tensors have x along a and y in the plane of a and b, and a Born tensor is that of the atom at its site's listed position, with a row for each direction of the field.", "The structure's stability wasn't tested in HSE06.", "The remaining notes are on the crystal's structure and ground state.", "The gap in r²SCAN is typically 20 to 30% too narrow, by our tests."], "caution": "Some of these results are doubtful; see the notes after them.", "values": {"electronic_permittivity": 4.35, "refractive_index": 2.09, "principal_refractive_indices": [2.071, 2.079, 2.108], "birefringence": 0.037, "reflectance_below_the_gap": 0.124, "electronic_polarisability_Å3_per_formula_unit": 17.2, "electronic_permittivity_tensor": [[4.29, 0, 0], [0, 4.32, 0], [0, 0, 4.44]], "born_charges_e": [{"site": "Mg", "mean": 1.95, "tensor": [[1.95, 0.11, -0.05], [-0.13, 1.94, 0.04], [0.1, -0.06, 1.95]]}, {"site": "Zn", "mean": 1.98, "tensor": [[1.9, 0, 0], [0, 1.93, 0.07], [0, -0.12, 2.11]]}, {"site": "Se", "mean": -1.83, "tensor": [[-1.63, 0, 0], [0, -1.83, -0.05], [0, -0.06, -2.02]]}, {"site": "S", "mean": -2.02, "tensor": [[-2.08, 0.06, 0.05], [0.17, -1.99, -0.04], [0.06, -0.03, -2.0]]}]}, "structure": {"cell": {"a": 11.991, "b": 6.971, "c": 6.532}, "sites": [["Mg", "8b", 0.1706, 0.1625, 0], ["Zn", "4a", 0, 0.3251, 0.4845], ["Se", "4a", 0, 0.3421, 0.8607], ["S", "8b", 0.163, 0.1692, 0.3759]], "relaxed_in": "r²SCAN", "starting_structure": "a calculated one from the Alexandria database"}, "ground_state": {"method": "r²SCAN", "program": "dft", "energy_above_hull_meV_per_atom": 36, "magnetic_order": "none"}, "notes_on_the_results": {"notes": ["The field's k-mesh was a little too coarse. So HSE06's response is corrected by two thirds of the change that r²SCAN shows from that mesh to a converged one, since HSE06's electronic permittivity changed by about that share in our tests. Uncorrected, the mean electronic permittivity is 4.29."]}, "run_times": {"this_property": ["HSE06 single point (12 atoms, 16 k-points): 18 s on 16 vCPUs (AMD EPYC).", "HSE06 DFPT permittivity and Born charges with their ground state (12 atoms, 16 k-points): 10 min on 16 vCPUs (AMD EPYC).", "r²SCAN DFPT permittivity and Born charges with their ground state (12 atoms, 16 k-points): 1.8 min on 4 vCPUs (AMD EPYC).", "r²SCAN DFPT permittivity and Born charges with their ground state (12 atoms, 36 k-points, further k-points of its own for the field's response): 16 s on 16 vCPUs (AMD EPYC).", "Together these used 3.0 vCPU-hours."]}}